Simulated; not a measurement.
{"material": "Pm-3m NbO(100) on I4₁md NbP(001)", "family": "joints between two conductors", "design": {"substrate": "NbP", "film": "NbO", "fit": 1}, "method": "One abrupt interface between two stoichiometric slabs in vacuum, at 0 K, with the film strained to the substrate. Indices are on the axes of each space group's standard setting. Each crystal was relaxed beforehand in r²SCAN+rVV10 in VASP. The learned potential PET-MAD ranked its faces and endings, and with D3 chose the arrangement, and but for magnetic metals and some other magnets set the film's thinning and inner displacements and each slab's far face, which DFT holds as they are. On earlier builds of our DFT code (PAW, 480 eV, dipole correction), r²SCAN+rVV10 first relaxed up to 6 Å on each side of the interface, and the same atoms of each slab alone, for up to three pairs of endings. The reported pair is the one that then had the highest work of separation less the cost of its two cuts, which is the potential's. The (001) of NbP is cut with its metal outermost. Wherever its bare slab's outer plane isn't yet wholly of P, the method starts that slab again with its outer bilayer slid and turned over, so that each Nb lies over an atom of P in the next bilayer, and each P over one of Nb. The film is then joined to the substrate again. PET-MAD, with D3, tries 48 placings of the two relaxed slabs as rigid bodies, and r²SCAN+rVV10 relaxes the best. That cell ends 0.79 J/m² below the first, so it's reported, and its positions from the learned potential are that placing's. In the reported joined cell, NbP's outer plane is wholly of P. The other bare slab is the search's own, and may not be its lowest.", "check_against_measurements": {"summary": "The works were compared with published values for 30 pairs. The 6 pairs of solid elements, whose values rest on estimated surface energies, were 0.27 J/m² off (root mean square), but the 24 of a metal on a carbide, nitride or boride, mostly measured as liquid drops and then raised by 28% (the median by which the solid metals' calculated surface energies exceed their liquids' measured surface tensions), were 1.3 J/m² too high on average, and their differences hardly beat predicting none (1.15 against 1.26 J/m²). The work functions of 41 faces, nearly all of elements, were 0.31 eV off, and 0.11 eV too low on average. Works between other compounds, and the distance, are unchecked. About a fifth of the library was added after this comparison: most of its magnets, ordered alloys and semimetals, every crystal of over 24 atoms, and those with Pr, Nd or a noble gas.", "properties": {"work of separation": {"bar": "missed, with an error in a change of 1.18 J/m², against a bar of 0.45 and 1.44 for predicting no change", "least_change_taken_as_resolved": "1.45 J/m²"}, "contact potential": {"bar": "missed, with an error in a change of 0.41 eV, against a bar of 0.30 and 0.82 for predicting no change", "least_change_taken_as_resolved": "0.45 eV"}}}, "warnings": ["Nothing tests how far the two crystals would react in time, or whether this interface could be grown. Other faces, endings or oxygen contents can give very different values."], "caution": "Some of these results are doubtful; see the notes after them.", "substrate": {"formula": "NbP", "space_group": "I4_1md", "lattice_lengths_A": [3.334, 3.334, 11.399], "face": "(001)", "cells_in_the_ending": 1, "outer_planes_before_relaxing": "Nb, P at 0.9 Å, Nb at 2.8 Å", "on_the_relaxed_bare_face": "each element's outermost atom lies at a depth of 0.0 Å for P and 0.9 Å for Nb", "bare_work_function_eV": 4.58}, "film": {"formula": "NbO", "space_group": "Pm-3m", "lattice_lengths_A": [4.208, 4.208, 4.208], "face": "(100)", "cells_in_the_ending": 1, "outer_planes_before_relaxing": "Nb₂O, NbO₂ at 2.1 Å", "on_the_relaxed_bare_face": "each element's outermost atom lies at a depth of 0.0 Å for O and 0.3 Å for Nb", "note": "The lattice lengths are the unstrained crystal's, and the bare levels the strained film's.", "bare_work_function_eV": 3.47}, "fit": "5 cells of NbO(100) on 8 of NbP(001), with [02-1] along [1-10], in 88.9 Å² and 170 atoms; the film is strained by +0.2% and +0.2% in the plane and +0.0% along its normal", "values": {"work_of_separation_J_per_m2": 3.14, "shortest_distance_across_A": 2.42, "contact_potential_eV": -1.11}, "standard_errors": {}, "definitions": {"work_of_separation_J_per_m2": "The energy to part the interface into two relaxed slabs, with the film still strained.", "shortest_distance_across_A": "The shortest distance between an atom of the substrate and one of the film.", "contact_potential_eV": "The film's work function less the substrate's, on the bare faces that join."}, "search": ["the learned potential PET-MAD, with D3's dispersion, relaxed 32 placings of 2 pairs of endings, and has a work of separation of 3.88 J/m² for the first joined cell, against its own bare slabs", "NbP ends, before relaxing and in one cell of its face, in Nb, P at 0.9 Å, Nb at 2.8 Å", "NbO ends, before relaxing and in one cell of its face, in Nb₂O, NbO₂ at 2.1 Å"], "other_endings": [], "bonding": "shortest distance across 2.42 Å (Nb–P, the film's atom first); contacts within 1.17 times their covalent radii and 0.7 Å of both atoms' shortest: Nb–P 19.1 per nm² at 2.42–3.15 Å, Nb–Nb 2.2 per nm² at 3.07–3.08 Å", "structure": {"cell_A": [[6.669, 6.669, 0.0], [-6.669, 6.669, 0.0], [0.0, 0.0, 38.4]], "symbols": "P Nb P Nb P Nb P Nb P Nb P Nb P Nb P Nb P Nb P Nb P Nb P Nb P Nb P Nb P Nb P Nb P Nb P Nb P Nb P Nb P Nb P Nb P Nb P Nb P Nb P Nb P Nb P Nb P Nb P Nb P Nb P Nb P Nb P Nb P Nb P Nb P Nb P Nb P Nb P Nb Nb O O Nb Nb O Nb O O Nb Nb O Nb O O Nb Nb O Nb O O Nb Nb O Nb O O Nb Nb O Nb O O Nb Nb O Nb O O Nb Nb O Nb O O Nb Nb O Nb O O Nb Nb O Nb O O Nb Nb O Nb O O Nb Nb O Nb O O Nb Nb O Nb O O Nb Nb O Nb O O Nb Nb O Nb O O Nb Nb O", "substrate_atoms": 80, "positions_from_the_learned_potential_A": [[-1.67, 4.99, 6.68], [0.0, 6.66, 7.56], [-3.33, 4.99, 9.5], [-1.67, 6.66, 10.46], [-3.33, 3.33, 12.35], [-1.67, 5.0, 13.3], [-1.67, 3.33, 15.18], [0.0, 5.0, 16.07], [3.33, 5.0, 18.78], [-5.0, 6.67, 17.9], [-1.67, 8.33, 6.68], [0.0, 9.99, 7.56], [-3.33, 8.33, 9.5], [-1.67, 10.0, 10.46], [-3.33, 6.67, 12.35], [-1.67, 8.34, 13.3], [-1.67, 6.67, 15.18], [-0.0, 8.34, 16.07], [-3.33, 8.33, 18.78], [1.67, 6.67, 17.9], [-5.0, 8.33, 6.68], [-3.33, 9.99, 7.56], [0.0, 1.66, 9.5], [1.67, 3.33, 10.46], [0.0, 0.0, 12.35], [1.67, 1.67, 13.3], [-5.0, 6.67, 15.18], [-3.33, 8.34, 16.07], [0.0, 5.0, 18.78], [5.0, 6.67, 17.9], [1.67, 4.99, 6.68], [3.34, 6.66, 7.56], [0.0, 4.99, 9.5], [1.67, 6.66, 10.46], [-0.0, 3.33, 12.35], [1.67, 5.0, 13.3], [1.67, 3.33, 15.18], [3.33, 5.0, 16.07], [-3.33, 5.0, 18.78], [-1.67, 10.0, 17.9], [1.67, 8.33, 6.68], [3.34, 9.99, 7.56], [0.0, 8.33, 9.5], [1.67, 10.0, 10.46], [-0.0, 6.67, 12.35], [1.67, 8.34, 13.3], [1.67, 6.67, 15.18], [3.33, 8.34, 16.07], [0.0, 1.67, 18.78], [1.67, 3.33, 17.9], [1.67, 11.66, 6.68], [-3.33, 6.66, 7.56], [0.0, 11.66, 9.5], [-5.0, 6.66, 10.46], [0.0, 10.0, 12.35], [-5.0, 5.0, 13.3], [1.67, 10.0, 15.18], [-3.33, 5.0, 16.07], [0.0, 8.33, 18.78], [-1.67, 6.67, 17.9], [-1.67, 11.66, 6.68], [0.0, 13.33, 7.56], [3.34, 4.99, 9.5], [5.0, 6.66, 10.46], [3.33, 3.33, 12.35], [-1.67, 11.67, 13.3], [-1.67, 10.0, 15.18], [0.0, 11.67, 16.07], [0.0, 11.67, 18.78], [-1.67, 3.33, 17.9], [5.0, 8.33, 6.68], [0.0, 3.33, 7.56], [3.34, 8.33, 9.5], [-1.67, 3.33, 10.46], [3.33, 6.67, 12.35], [-1.67, 1.67, 13.3], [5.0, 6.67, 15.18], [-0.0, 1.67, 16.07], [3.33, 8.33, 18.78], [1.67, 10.0, 17.9], [-0.27, 7.41, 31.59], [-2.28, 8.07, 31.72], [0.39, 9.41, 31.72], [0.38, 9.39, 29.7], [-2.28, 8.07, 29.7], [-1.61, 10.07, 29.54], [-0.28, 7.41, 27.44], [-2.28, 8.07, 27.51], [0.39, 9.41, 27.51], [0.39, 9.41, 25.42], [-2.28, 8.08, 25.42], [-1.61, 10.08, 25.35], [-0.28, 7.41, 23.21], [-2.28, 8.07, 23.3], [0.39, 9.41, 23.3], [0.38, 9.41, 21.26], [-2.27, 8.07, 21.26], [-1.62, 10.08, 20.92], [3.73, 6.08, 31.59], [1.72, 6.74, 31.72], [4.39, 8.07, 31.72], [4.39, 8.06, 29.7], [1.72, 6.74, 29.7], [2.39, 8.74, 29.54], [3.73, 6.08, 27.44], [1.72, 6.74, 27.51], [4.39, 8.08, 27.51], [4.39, 8.07, 25.42], [1.72, 6.74, 25.42], [2.39, 8.74, 25.35], [3.72, 6.08, 23.21], [1.72, 6.74, 23.3], [4.39, 8.08, 23.29], [4.38, 8.07, 21.26], [1.73, 6.74, 21.26], [2.39, 8.75, 20.92], [-1.61, 3.41, 31.59], [-3.61, 4.07, 31.72], [-0.95, 5.41, 31.72], [-0.95, 5.39, 29.7], [-3.61, 4.07, 29.7], [-2.94, 6.07, 29.54], [-1.61, 3.41, 27.44], [-3.61, 4.07, 27.51], [-0.95, 5.41, 27.51], [-0.95, 5.41, 25.42], [-3.61, 4.07, 25.42], [-2.95, 6.07, 25.35], [-1.61, 3.41, 23.21], [-3.62, 4.07, 23.3], [-0.94, 5.41, 23.3], [-0.95, 5.4, 21.26], [-3.61, 4.07, 21.26], [-2.95, 6.08, 20.92], [-4.27, 8.75, 31.59], [0.39, 2.74, 31.72], [3.05, 4.07, 31.72], [3.05, 4.06, 29.7], [0.39, 2.74, 29.7], [1.06, 4.74, 29.54], [-4.28, 8.74, 27.44], [0.39, 2.74, 27.51], [3.05, 4.08, 27.51], [3.06, 4.07, 25.42], [0.39, 2.74, 25.42], [1.06, 4.74, 25.35], [-4.28, 8.74, 23.2], [0.39, 2.74, 23.29], [3.06, 4.07, 23.3], [3.05, 4.07, 21.26], [0.39, 2.74, 21.25], [1.05, 4.74, 20.92], [1.06, 11.41, 31.59], [-0.95, 12.07, 31.72], [-4.95, 6.74, 31.72], [-4.95, 6.72, 29.7], [-0.94, 12.07, 29.7], [-0.28, 0.74, 29.54], [1.06, 11.41, 27.44], [-0.95, 12.07, 27.51], [-4.95, 6.74, 27.51], [-4.94, 6.74, 25.42], [-0.95, 12.08, 25.42], [-0.28, 0.74, 25.35], [1.05, 11.41, 23.21], [-0.95, 12.07, 23.29], [-4.94, 6.74, 23.29], [-4.95, 6.74, 21.25], [-0.93, 12.08, 21.25], [-0.28, 0.74, 20.92]], "relaxed_positions_A": [[-1.67, 4.99, 6.68], [0.0, 6.66, 7.56], [-3.33, 4.99, 9.5], [-1.67, 6.66, 10.46], [-3.33, 3.33, 12.35], [-1.67, 5.0, 13.3], [-1.67, 3.34, 15.19], [-0.01, 5.0, 16.06], [3.34, 5.16, 18.93], [-5.0, 6.68, 17.86], [-1.67, 8.33, 6.68], [0.0, 9.99, 7.56], [-3.33, 8.33, 9.5], [-1.67, 10.0, 10.46], [-3.33, 6.67, 12.35], [-1.67, 8.34, 13.3], [-1.67, 6.67, 15.19], [-0.01, 8.35, 16.1], [-3.49, 8.34, 18.94], [1.68, 6.67, 17.85], [-5.0, 8.33, 6.68], [-3.33, 9.99, 7.56], [0.0, 1.66, 9.5], [1.67, 3.33, 10.46], [0.0, 0.0, 12.35], [1.67, 1.67, 13.3], [-5.0, 6.67, 15.19], [-3.32, 8.35, 16.1], [0.04, 5.03, 18.71], [5.02, 6.63, 17.91], [1.67, 4.99, 6.68], [3.34, 6.66, 7.56], [0.0, 4.99, 9.5], [1.67, 6.66, 10.46], [0.0, 3.33, 12.35], [1.67, 5.0, 13.3], [1.68, 3.34, 15.19], [3.35, 4.99, 16.09], [-3.35, 5.04, 18.71], [-1.66, 10.0, 18.13], [1.67, 8.33, 6.68], [3.34, 9.99, 7.56], [0.0, 8.33, 9.5], [1.67, 10.0, 10.46], [0.0, 6.67, 12.35], [1.67, 8.34, 13.3], [1.67, 6.67, 15.19], [3.35, 8.34, 16.05], [-0.0, 1.64, 18.69], [1.7, 3.36, 17.93], [1.67, 11.66, 6.68], [-3.33, 6.66, 7.56], [0.0, 11.66, 9.5], [-5.0, 6.66, 10.46], [0.0, 10.0, 12.35], [-5.0, 5.0, 13.3], [1.66, 10.0, 15.19], [-3.34, 4.98, 16.06], [0.01, 8.16, 18.94], [-1.69, 6.71, 17.91], [-1.67, 11.66, 6.68], [0.0, 13.33, 7.56], [3.34, 4.99, 9.5], [5.0, 6.66, 10.46], [3.33, 3.33, 12.35], [-1.67, 11.67, 13.3], [-1.67, 10.0, 15.22], [-0.01, 11.66, 16.1], [0.16, 11.68, 18.94], [-1.67, 3.35, 17.94], [5.0, 8.33, 6.68], [0.0, 3.33, 7.56], [3.34, 8.33, 9.5], [-1.67, 3.33, 10.46], [3.33, 6.67, 12.35], [-1.67, 1.67, 13.3], [5.01, 6.67, 15.19], [0.0, 1.69, 16.05], [3.31, 8.33, 18.7], [1.63, 9.98, 17.92], [-0.35, 7.32, 31.33], [-2.36, 7.98, 31.46], [0.31, 9.31, 31.46], [0.31, 9.3, 29.44], [-2.35, 7.98, 29.43], [-1.69, 9.98, 29.27], [-0.35, 7.32, 27.17], [-2.36, 7.98, 27.24], [0.31, 9.32, 27.24], [0.32, 9.34, 25.14], [-2.34, 7.98, 25.14], [-1.69, 9.98, 25.12], [-0.32, 7.33, 23.03], [-2.34, 7.96, 23.06], [0.33, 9.34, 23.06], [0.34, 9.55, 20.9], [-2.12, 7.97, 20.9], [-1.69, 9.99, 21.41], [3.65, 5.99, 31.33], [1.64, 6.65, 31.46], [4.31, 7.98, 31.46], [4.31, 7.97, 29.44], [1.65, 6.65, 29.43], [2.31, 8.65, 29.27], [3.65, 5.98, 27.17], [1.64, 6.64, 27.24], [4.31, 7.99, 27.24], [4.31, 7.98, 25.14], [1.64, 6.65, 25.15], [2.31, 8.65, 25.12], [3.61, 5.97, 23.02], [1.64, 6.65, 23.08], [4.29, 7.98, 23.05], [4.38, 8.0, 20.92], [1.57, 6.66, 20.93], [2.27, 8.6, 21.21], [-1.68, 3.32, 31.33], [-3.69, 3.98, 31.46], [-1.03, 5.31, 31.46], [-1.03, 5.3, 29.44], [-3.69, 3.98, 29.43], [-3.02, 5.98, 29.27], [-1.69, 3.32, 27.17], [-3.69, 3.98, 27.24], [-1.03, 5.32, 27.24], [-1.02, 5.31, 25.14], [-3.69, 3.98, 25.14], [-3.02, 5.98, 25.12], [-1.69, 3.31, 23.03], [-3.69, 3.99, 23.05], [-1.01, 5.31, 23.06], [-1.08, 5.28, 20.93], [-3.67, 3.92, 20.92], [-3.06, 6.03, 21.24], [-4.35, 8.65, 31.33], [0.31, 2.64, 31.46], [2.98, 3.98, 31.46], [2.97, 3.96, 29.44], [0.31, 2.65, 29.43], [0.98, 4.65, 29.27], [-4.35, 8.65, 27.17], [0.31, 2.64, 27.24], [2.98, 3.98, 27.24], [2.97, 3.96, 25.13], [0.31, 2.64, 25.14], [0.98, 4.64, 25.12], [-4.35, 8.61, 23.03], [0.31, 2.62, 23.05], [2.95, 3.96, 23.05], [2.97, 3.77, 20.89], [0.3, 2.71, 20.92], [1.02, 4.68, 21.23], [0.98, 11.32, 31.33], [-1.02, 11.98, 31.46], [-5.03, 6.65, 31.46], [-5.03, 6.63, 29.44], [-1.02, 11.98, 29.43], [-0.35, 0.64, 29.27], [0.98, 11.32, 27.17], [-1.02, 11.98, 27.24], [-5.03, 6.65, 27.24], [-5.02, 6.64, 25.15], [-1.05, 11.99, 25.14], [-0.36, 0.65, 25.12], [0.97, 11.35, 23.03], [-1.04, 12.01, 23.06], [-5.02, 6.65, 23.09], [-5.02, 6.58, 20.93], [-1.23, 12.01, 20.9], [-0.3, 0.6, 21.22]], "largest_force_eV_per_A": 0.066}, "notes_on_the_results": {"warnings": ["The joined cell has rearranged, moving an atom of P in NbP by 2.0 Å, and another search could end elsewhere.", "Alone, the slab of NbP has rearranged, moving an atom of Nb by 2.0 Å, much as in the joined cell. Its bare levels are that slab's, and the work is measured against it.", "The new slab is one more start, and not a search of the face's reconstructions, and the second joined cell is one more placing. A lower joined cell would have a higher work, and could have another line-up and dipole. The comparison with measurements had each search's own bare slabs and joined cell, so it doesn't test a work that is found this way."]}, "run_times": ["structure search with the learned potential PET-MAD and D3 (170 atoms): 202 s on 16 vCPUs (AMD EPYC).", "r²SCAN+rVV10 relaxation of a slab in our DFT code, 3 runs (80 to 170 atoms): 93 to 377 s each on 16 vCPUs (AMD EPYC, Intel Xeon).", "r²SCAN+rVV10 single point of a slab in our DFT code, 3 runs (80 to 170 atoms): 73 to 403 s each on 16 vCPUs (AMD EPYC, Intel Xeon).", "r²SCAN+rVV10 single point of a slab in our DFT code, 2 runs (170 atoms): 198 to 352 s each on 32 vCPUs (Intel Xeon).", "r²SCAN+rVV10 single point of a slab in our DFT code, 3 runs (80 to 90 atoms): 64 to 154 s each on 16 vCPUs (AMD EPYC, Intel Xeon).", "r²SCAN+rVV10 relaxation of a slab in our DFT code, 2 runs (80 to 170 atoms): 109 to 816 s each on 16 vCPUs (AMD EPYC, Intel Xeon).", "search of a film's placings with the learned potential PET-MAD and D3 (170 atoms): 81 s on 16 vCPUs (AMD EPYC)."]}